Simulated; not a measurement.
{"formula": "BaTiO3", "space_group": "P-3m1", "property": "relaxed structure and formation energy", "method": {"name": "r²SCAN", "program": "dft", "known_error": "On oxides and halides in our tests, it missed measured formation enthalpies by 0.07 eV per atom and volumes by 1% on average. Its competing phases and elements may have used any of our builds. Put on one zero, their energies agreed within 0.13 meV per atom in nine of ten, but about one magnetic run in fifty ended in another state."}, "notes": ["A learned potential took the relaxation's first steps, and DFT finished it. No distortion of lower symmetry was looked for, except any that an order of spins or orbitals brings, so the crystal may be unstable against one.", "The hull is built from a list of measured and predicted phases of these elements, in the same method. Most of those were relaxed by a learned potential and then loosely by DFT, which in a few left the potential's cell as it was.", "In our tests the cohesive energies of 22 transition metals missed by 0.4 eV per atom on average, and a compound carries its elements' errors in proportion.", "A label such as Ba1 counts that element's sites, in the structure's order.", "The formation energy is relative to bcc Ba, ω-Ti (lower in r²SCAN than its usual form) and O₂ molecules.", "The gap in r²SCAN is typically 20 to 30% too narrow, by our tests."], "structure": {"cell": {"a": 5.717, "c": 11.769}, "sites": [["Ba", "1a", 0, 0, 0], ["Ba", "2d", "1/3", "2/3", 0.2137], ["Ba", "2d", "1/3", "2/3", 0.5915], ["Ti", "1b", 0, 0, 0.5], ["Ti", "2c", 0, 0, 0.2771], ["Ti", "2d", "1/3", "2/3", 0.9069], ["O", "3e", 0.5, 0, 0], ["O", "6i", 0.1508, 0.8492, 0.3933], ["O", "6i", 0.168, 0.832, 0.807]], "relaxed_in": "r²SCAN", "before_relaxation": {"source": "a calculated one from the Alexandria database", "space_group": "P-3m1", "cell": {"a": 5.778, "c": 11.886}, "sites": [["Ba", "1a", 0, 0, 0], ["Ba", "2d", "1/3", "2/3", 0.2138], ["Ba", "2d", "1/3", "2/3", 0.5915], ["Ti", "1b", 0, 0, 0.5], ["Ti", "2c", 0, 0, 0.2772], ["Ti", "2d", "1/3", "2/3", 0.907], ["O", "3e", 0.5, 0, 0], ["O", "6i", 0.1508, 0.8492, 0.3934], ["O", "6i", 0.168, 0.832, 0.807]]}}, "values": {"formation_energy_eV_per_atom": -3.373, "energy_above_hull_meV_per_atom": 35, "cohesive_energy_eV_per_atom": 6.42, "band_gap_eV": 2.13, "gap_is_direct": false, "least_direct_gap_eV": 2.15, "density_g_per_cm3": 5.81, "volume_Å3_per_atom": 13.33, "magnetic_order": "none", "dimensions_of_bonding": 3, "is_polar": false, "nearest_neighbours_Å": {"Ti–O": 1.94, "Ba–O": 2.78}, "neighbours": {"Ba1": "12 O (6 at 2.82 and 6 at 2.86 Å) [BaO₁₂ cuboctahedron]", "Ba2": "12 O (3 at 2.78, 6 at 2.87 and 3 at 3.01 Å) [BaO₁₂ cuboctahedron]", "Ba3": "12 O (6 at 2.87, 3 at 2.95 and 3 at 3.02 Å) [BaO₁₂ anticuboctahedron]", "Ti1": "6 O at 1.95 Å [TiO₆ octahedron, angles 83 to 97°]", "Ti2 and Ti3": "6 O at 1.94 to 2.03 Å [TiO₆ octahedron, angles 79 to 96°]", "O1 and O3": "2 Ti at 1.94 to 2.02 Å (175 to 180° apart) and 4 Ba at 2.82 to 3.02 Å", "O2": "2 Ti at 1.95 and 2.03 Å (83° apart) and 4 Ba (1 at 2.78, 2 at 2.87 and 1 at 2.95 Å)"}, "shortest_distances_of_other_pairs_Å": {"Ti–Ti": 2.62, "Ba–Ti": 3.26, "Ba–Ba": 3.94}, "lowest_mixture_of_other_formulas": [{"formula": "Ba4Ti3O10", "space_group": "Fmm2", "share_of_atoms": 0.68, "formation_energy_eV_per_atom": -3.355, "structure_is_from": "the Materials Project"}, {"formula": "BaTi2O5", "space_group": "Pnma", "share_of_atoms": 0.32, "formation_energy_eV_per_atom": -3.394, "structure_is_from": "the Materials Project"}], "energy_above_that_mixture_meV_per_atom": -6}, "measured": ["Measured on BaTiO3 (P4mm): band gap 3.05 eV (ceramic, 298 K).", "Measured on BaTiO3 (tetragonal, P4mm): band gap 3.2 eV.", "Measured on BaTiO3 (perovskite, P4mm): band gap 3.3 eV (approximate).", "Measured on BaTiO3 (phase II): density 6.02 g/cm³ (calculated density, as from X-ray cell).", "Measured on BaTiO3 (P4mm): density 6.1 g/cm³ (filler, printed as specific gravity).", "Measured on BaTiO3 (tetragonal, P4mm): density 6.01 g/cm³ (single crystal).", "Measured on BaTiO3 (P4mm): formation enthalpy -1660 kJ/mol (298 K, Barin's thermochemical tables).", "Measured on BaTiO3 (P4mm): formation enthalpy -1659.8 kJ/mol (298 K).", "Measured on BaTiO3 (tetragonal, P4mm): smallest direct gap 3.13 eV (single crystal, 298 K, from k^2 extrapolation, optical absorption edge).", "Measured on BaTiO3 (P4mm): smallest direct gap 3.05 eV (298 K, optical absorption).", "Measured on BaTiO3 (R3m): volume 12.84 Å³/atom (diffraction).", "Measured on BaTiO3 (R3m): volume 12.85 Å³/atom (diffraction)."], "notes_on_the_results": {"notes": ["Through its 12 O, Ba1 shares faces with 6 Ba and 8 Ti, and corners with 12 Ba. Through their 12 O, Ba2 and Ba3 each share faces with 7 Ba and 7 Ti, and corners with 9 Ba and 3 Ti. Through its 6 O, Ti1 shares faces with 6 Ba and 2 Ti, and corners with 6 Ba. Through its 6 O, Ti2 shares faces with 7 Ba and 1 Ti, and corners with 3 Ba and 3 Ti (Ti–O–Ti 175°). Through its 6 O, Ti3 shares faces with 8 Ba, and corners with 6 Ti (Ti–O–Ti 175 to 180°).", "The crystal lies 35 meV per atom above another structure of this formula, a measured one (COD 9016624) in space group R3m. That structure has a formation energy of −3.408 eV per atom and 13.0 Å³ per atom, and is listed with 5 atoms in its primitive cell. On its own mesh of k-points, that structure's gap is 2.9 eV in r²SCAN.", "The BaTi₂O₅ in the mixture lies 4 meV per atom below a measured form, which is in space group C2 (COD 2013673).", "No moments survive from a start with parallel spins.", "The band gap is indirect, from A to Γ. At their nearest, the two edges' k-points lie 0.27 Å⁻¹ apart. The least direct gap lies at Γ."]}, "run_times": {"relaxation_and_ground_state": ["The learned potential PET-MAD, first guess at the structure, which DFT may not use (25 atoms): 20 s on 4 vCPUs (AMD EPYC).", "r²SCAN single point (25 atoms, 36 k-points, spin-polarised): 19 s on 4 vCPUs (AMD EPYC).", "r²SCAN single point (25 atoms, 196 k-points): 10 s on 16 vCPUs (AMD EPYC).", "r²SCAN relaxation (25 atoms, 36 k-points, 5 steps): 10 s on 16 vCPUs (AMD EPYC).", "r²SCAN single point with band energies (25 atoms, 36 k-points, bands at 46 k-points): 9 s on 16 vCPUs (AMD EPYC).", "r²SCAN single point with band energies (25 atoms, 36 k-points, bands at 8 k-points): 14 s on 4 vCPUs (AMD EPYC).", "Together these used 11 vCPU-minutes."]}}